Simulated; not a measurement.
{"material": "Fd-3m ScNi₂(111) on Pnma SrNbO₃(010)", "family": "joints between two conductors", "design": {"substrate": "SrNbO3", "film": "ScNi2", "fit": 1}, "method": "One abrupt interface between two stoichiometric slabs in vacuum, at 0 K, with the film strained to the substrate. Indices are on the axes of each space group's standard setting. Each crystal was relaxed beforehand in r²SCAN+rVV10 in VASP. The learned potential PET-MAD ranked its faces and endings, and with D3 chose the arrangement, and but for magnetic metals and some other magnets set the film's thinning and inner displacements and each slab's far face, which DFT holds as they are. r²SCAN+rVV10 in our DFT code (PAW, 480 eV, dipole correction) relaxed up to 6 Å on each side of the interface, and the same atoms of each slab alone, for up to three pairs of endings. The values are those of the pair with the highest work of separation less the cost of its two cuts, which is the potential's less what the bare slabs gain in DFT.", "check_against_measurements": {"summary": "The works were compared with published values for 30 pairs. The 6 pairs of solid elements, whose values rest on estimated surface energies, were 0.27 J/m² off (root mean square), but the 24 of a metal on a carbide, nitride or boride, mostly measured as liquid drops and then raised by 28% (the median by which the solid metals' calculated surface energies exceed their liquids' measured surface tensions), were 1.3 J/m² too high on average, and their differences hardly beat predicting none (1.15 against 1.26 J/m²). The work functions of 41 faces, nearly all of elements, were 0.31 eV off, and 0.11 eV too low on average. Works between other compounds, and the distance, are unchecked. About a fifth of the library was added after this comparison: most of its magnets, ordered alloys and semimetals, every crystal of over 24 atoms, and those with Pr, Nd or a noble gas.", "properties": {"work of separation": {"bar": "missed, with an error in a change of 1.18 J/m², against a bar of 0.45 and 1.44 for predicting no change", "least_change_taken_as_resolved": "1.45 J/m²"}, "contact potential": {"bar": "missed, with an error in a change of 0.41 eV, against a bar of 0.30 and 0.82 for predicting no change", "least_change_taken_as_resolved": "0.45 eV"}}}, "warnings": ["SrNbO₃ is taken to have no magnetic order, and so has no spin here, whether or not r²SCAN would give it a moment.", "Nothing tests how far the two crystals would react in time, or whether this interface could be grown. Other faces, endings or oxygen contents can give very different values."], "substrate": {"formula": "SrNbO3", "space_group": "Pnma", "lattice_lengths_A": [5.676, 8.051, 5.684], "face": "(010)", "cells_in_the_ending": 1, "outer_planes_before_relaxing": "Nb₂O₄, Sr₂O₂ at 2.1 Å", "on_the_relaxed_bare_face": "each element's outermost atom lies at a depth of 0.0 Å for O, 0.1 Å for Nb and 1.9 Å for Sr", "bare_work_function_eV": 2.02}, "film": {"formula": "ScNi2", "space_group": "Fd-3m", "lattice_lengths_A": [6.838, 6.838, 6.838], "face": "(111)", "cells_in_the_ending": 1, "outer_planes_before_relaxing": "Sc, Ni at 0.5 Å, Sc at 1.0 Å, Ni₃ at 2.5 Å", "on_the_relaxed_bare_face": "each element's outermost atom lies at a depth of 0.0 Å for Sc and 0.6 Å for Ni", "note": "The lattice lengths are the unstrained crystal's, and the bare levels the strained film's.", "bare_work_function_eV": 3.69}, "fit": "5 cells of ScNi₂(111) on 3 of SrNbO₃(010), with [1-21] along [10-1], in 96.8 Å² and 180 atoms; the film is strained by −0.3% and −4.1% in the plane and +1.7% along its normal", "values": {"work_of_separation_J_per_m2": 2.86, "shortest_distance_across_A": 2.0, "contact_potential_eV": 1.67}, "standard_errors": {}, "definitions": {"work_of_separation_J_per_m2": "The energy to part the interface into two relaxed slabs, with the film still strained.", "shortest_distance_across_A": "The shortest distance between an atom of the substrate and one of the film.", "contact_potential_eV": "The film's work function less the substrate's, on the bare faces that join."}, "search": ["the learned potential PET-MAD, with D3's dispersion, relaxed 96 placings of 6 pairs of endings, and has a work of separation of 2.89 J/m² for this one", "SrNbO₃ ends, before relaxing and in one cell of its face, in Nb₂O₄, Sr₂O₂ at 2.1 Å", "ScNi₂ ends, before relaxing and in one cell of its face, in Sc, Ni at 0.5 Å, Sc at 1.0 Å, Ni₃ at 2.5 Å"], "other_endings": ["in the same DFT with ScNi₂ ending in Sc, Ni₃ at 1.5 Å, Sc at 3.0 Å, which ranks 0.16 J/m² behind: contact potential +0.68 eV and work of separation 2.81 J/m², with a bare work function of 2.70 eV for ScNi₂ and Sc–O nearest across (its joined cell's furthest atom, of Sc, moved 2.45 Å; less sure, for a rearranged joined cell)", "in the same DFT with ScNi₂ ending in Ni₃, Sc at 1.5 Å, Ni at 2.0 Å, Sc at 2.5 Å, which ranks 0.31 J/m² behind: contact potential +2.82 eV and work of separation 2.53 J/m², with a bare work function of 4.84 eV for ScNi₂ and Ni–O nearest across (its joined cell's furthest atom, of O, moved 0.66 Å)"], "bonding": "shortest distance across 2.00 Å (Ni–O, the film's atom first); contacts within 1.17 times their covalent radii and 0.7 Å of both atoms' shortest: Ni–O 1.0 per nm² at 2.00 Å, Sc–O 11.4 per nm² at 2.12–2.30 Å, Ni–Nb 4.1 per nm² at 2.34–2.51 Å, Sc–Nb 4.1 per nm² at 2.84–3.23 Å", "structure": {"cell_A": [[5.676, 5.684, 0.0], [-11.352, 5.684, 0.0], [0.0, 0.0, 35.84]], "symbols": "Sr Sr O O O O Nb Nb O O Sr Sr O O O O Nb Nb O O Sr Sr O O O O Nb Nb O O Sr Sr O O O O Nb Nb O O Sr Sr O O O O Nb Nb O O Sr Sr O O O O Nb Nb O O Sr Sr O O O O Nb Nb O O Sr Sr O O O O Nb Nb O O Sr Sr O O O O Nb Nb O O Ni Ni Ni Sc Ni Sc Ni Ni Ni Sc Ni Sc Ni Ni Ni Sc Ni Sc Ni Ni Ni Sc Ni Sc Ni Ni Ni Sc Ni Sc Ni Ni Ni Sc Ni Sc Ni Ni Ni Sc Ni Sc Ni Ni Ni Sc Ni Sc Ni Ni Ni Sc Ni Sc Ni Ni Ni Sc Ni Sc Ni Ni Ni Sc Ni Sc Ni Ni Ni Sc Ni Sc Ni Ni Ni Sc Ni Sc Ni Ni Ni Sc Ni Sc Ni Ni Ni Sc Ni Sc", "substrate_atoms": 90, "positions_from_the_learned_potential_A": [[-0.15, 8.43, 6.9], [-8.66, 5.77, 6.9], [-2.75, 8.24, 6.74], [-5.61, 5.96, 6.74], [-7.25, 4.4, 8.57], [-4.41, 9.8, 8.57], [-5.69, 5.67, 8.72], [-2.85, 8.53, 8.72], [-4.13, 6.96, 8.91], [-1.28, 7.25, 8.92], [-5.59, 8.52, 10.8], [-2.76, 5.69, 10.79], [-2.87, 8.73, 10.74], [-5.7, 5.47, 10.74], [-1.34, 7.17, 12.6], [-4.17, 7.02, 12.58], [-2.84, 8.55, 12.77], [-5.65, 5.67, 12.77], [-4.35, 9.88, 12.87], [-7.16, 4.34, 12.83], [-0.06, 8.45, 14.87], [-8.37, 5.8, 14.74], [-2.8, 8.33, 14.7], [-5.74, 5.89, 14.69], [-7.11, 4.22, 16.69], [-4.24, 10.13, 16.0], [-5.49, 5.5, 16.83], [-3.01, 8.69, 16.82], [-4.3, 7.09, 16.79], [-1.68, 7.04, 16.8], [-5.83, 8.43, 6.9], [2.7, 5.77, 6.9], [-8.43, 8.24, 6.74], [0.06, 0.28, 6.74], [4.1, 4.4, 8.57], [1.27, 4.12, 8.57], [5.66, 5.67, 8.72], [2.82, 2.85, 8.72], [-9.8, 6.96, 8.91], [-6.96, 7.25, 8.92], [0.08, 2.84, 10.8], [-8.43, 5.69, 10.79], [2.81, 3.05, 10.74], [-5.7, 11.15, 10.74], [-7.02, 7.17, 12.58], [-9.85, 7.03, 12.72], [-8.48, 8.55, 12.79], [5.65, 5.67, 12.79], [1.35, 4.18, 12.86], [4.19, 4.33, 12.75], [-5.73, 8.49, 14.88], [2.81, 5.62, 15.18], [-8.34, 8.51, 14.77], [-0.35, 0.2, 14.71], [-6.93, 9.79, 16.9], [1.53, 4.37, 17.15], [-11.22, 5.68, 16.85], [-8.44, 8.4, 17.03], [1.19, 1.75, 16.45], [-7.15, 6.83, 16.82], [-0.15, 2.75, 6.9], [-2.98, 5.77, 6.9], [-2.75, 2.55, 6.74], [0.06, 5.96, 6.74], [-1.57, 4.4, 8.57], [-4.41, 4.12, 8.57], [-0.02, 5.67, 8.72], [-2.85, 2.85, 8.72], [1.55, 6.96, 8.91], [-1.28, 1.56, 8.92], [-5.59, 2.84, 10.8], [2.92, 5.69, 10.79], [-2.87, 3.05, 10.74], [-0.03, 5.47, 10.74], [-1.3, 1.53, 12.45], [1.48, 7.03, 12.53], [-2.83, 2.81, 12.79], [0.03, 5.69, 12.78], [-4.31, 4.16, 12.88], [-1.49, 4.33, 12.9], [-0.07, 2.76, 14.57], [-2.74, 5.79, 14.74], [-2.71, 2.41, 14.7], [0.09, 5.9, 14.75], [-1.11, 4.05, 16.4], [-4.11, 4.25, 15.98], [-0.11, 5.75, 17.02], [-2.85, 2.96, 16.84], [1.27, 7.26, 16.92], [-1.45, 1.4, 17.02], [-3.68, 4.28, 29.1], [-1.96, 2.56, 29.1], [-5.93, 3.72, 29.09], [1.44, 7.69, 27.94], [-2.36, 3.89, 27.18], [-5.01, 4.64, 26.74], [-1.04, 3.5, 25.23], [-2.75, 5.2, 25.23], [-3.32, 2.92, 25.23], [-5.03, 4.64, 23.77], [1.44, 7.65, 23.24], [-2.4, 3.85, 22.77], [-6.36, 4.98, 21.16], [-4.67, 3.29, 21.28], [-4.09, 5.56, 21.23], [-2.3, 3.8, 19.87], [-4.94, 4.61, 19.14], [1.28, 7.64, 19.01], [-7.09, 7.69, 29.1], [-5.37, 5.97, 29.1], [-9.34, 7.13, 29.09], [-7.65, 5.41, 27.94], [-5.77, 7.3, 27.18], [-8.42, 8.05, 26.74], [-4.45, 6.91, 25.23], [-6.15, 8.61, 25.23], [-6.72, 6.33, 25.23], [-8.44, 8.06, 23.77], [-7.65, 5.36, 23.23], [-5.8, 7.26, 22.74], [1.57, 2.71, 21.32], [-8.04, 6.66, 21.27], [-7.5, 8.94, 21.32], [-5.68, 7.14, 19.79], [-8.47, 8.01, 19.37], [-7.82, 5.51, 18.48], [-2.55, 8.83, 29.1], [-0.83, 7.11, 29.1], [-4.8, 8.26, 29.09], [-3.11, 6.55, 27.94], [-1.23, 8.43, 27.18], [-3.88, 9.18, 26.74], [0.09, 8.04, 25.23], [-7.29, 4.07, 25.23], [-2.18, 7.47, 25.23], [-3.88, 9.17, 23.77], [-3.16, 6.54, 23.23], [-1.26, 8.39, 22.75], [-5.22, 9.53, 21.28], [-3.53, 7.83, 21.16], [-8.63, 4.43, 21.24], [-1.38, 8.51, 19.81], [-3.89, 9.27, 19.15], [-2.98, 6.37, 18.5], [0.86, 5.42, 29.1], [2.58, 3.7, 29.1], [-1.39, 4.85, 29.09], [0.3, 3.14, 27.94], [2.18, 5.02, 27.18], [-0.47, 5.77, 26.74], [3.5, 4.63, 25.23], [1.79, 6.34, 25.23], [1.22, 4.06, 25.23], [-0.46, 5.76, 23.77], [0.23, 3.07, 23.25], [2.14, 4.98, 22.63], [-1.85, 6.14, 21.27], [-0.12, 4.4, 21.31], [0.42, 6.69, 21.32], [1.92, 4.76, 19.46], [-0.51, 5.71, 19.37], [0.01, 2.87, 17.86], [-0.28, 0.87, 29.1], [-4.23, 10.52, 29.1], [3.15, 5.99, 29.09], [-6.51, 9.96, 27.94], [-10.31, 6.16, 27.18], [-1.61, 1.23, 26.74], [-8.99, 5.77, 25.23], [0.66, 1.79, 25.23], [-5.59, 10.88, 25.23], [-1.63, 1.2, 23.76], [-6.55, 9.96, 23.24], [-10.34, 6.12, 22.77], [-2.96, 1.53, 21.16], [4.38, 5.55, 21.16], [-0.7, 2.13, 21.19], [-10.38, 6.22, 19.87], [-1.67, 1.14, 18.99], [-6.55, 9.81, 19.01]], "relaxed_positions_A": [[-0.15, 8.43, 6.9], [-8.66, 5.77, 6.9], [-2.75, 8.24, 6.74], [-5.61, 5.96, 6.74], [-7.25, 4.4, 8.57], [-4.41, 9.8, 8.57], [-5.69, 5.67, 8.72], [-2.85, 8.53, 8.72], [-4.13, 6.96, 8.91], [-1.28, 7.25, 8.92], [-5.59, 8.52, 10.8], [-2.76, 5.69, 10.79], [-2.87, 8.73, 10.74], [-5.7, 5.47, 10.74], [-1.33, 7.18, 12.61], [-4.15, 7.01, 12.56], [-2.84, 8.54, 12.77], [-5.64, 5.66, 12.77], [-4.36, 9.87, 12.89], [-7.17, 4.35, 12.83], [-0.1, 8.42, 14.89], [-8.37, 5.79, 14.72], [-2.78, 8.34, 14.69], [-5.73, 5.9, 14.69], [-7.13, 4.25, 16.66], [-4.26, 10.09, 15.98], [-5.43, 5.47, 16.84], [-3.05, 8.75, 16.83], [-4.27, 7.07, 16.77], [-1.7, 7.03, 16.8], [-5.83, 8.43, 6.9], [2.7, 5.77, 6.9], [-8.43, 8.24, 6.74], [0.06, 0.28, 6.74], [4.1, 4.4, 8.57], [1.27, 4.12, 8.57], [5.66, 5.67, 8.72], [2.82, 2.85, 8.72], [-9.8, 6.96, 8.91], [-6.96, 7.25, 8.92], [0.08, 2.84, 10.8], [-8.43, 5.69, 10.79], [2.81, 3.05, 10.74], [-5.7, 11.15, 10.74], [-7.01, 7.18, 12.59], [-9.84, 7.02, 12.71], [-8.49, 8.55, 12.79], [5.64, 5.66, 12.81], [1.35, 4.18, 12.85], [4.18, 4.33, 12.75], [-5.78, 8.46, 14.89], [2.78, 5.59, 15.22], [-8.38, 8.5, 14.76], [-0.35, 0.2, 14.72], [-6.96, 9.78, 16.91], [1.52, 4.36, 17.23], [-11.22, 5.67, 16.85], [-8.44, 8.36, 17.08], [1.19, 1.74, 16.48], [-7.16, 6.81, 16.81], [-0.15, 2.75, 6.9], [-2.98, 5.77, 6.9], [-2.75, 2.55, 6.74], [0.06, 5.96, 6.74], [-1.57, 4.4, 8.57], [-4.41, 4.12, 8.57], [-0.02, 5.67, 8.72], [-2.85, 2.85, 8.72], [1.55, 6.96, 8.91], [-1.28, 1.56, 8.92], [-5.59, 2.84, 10.8], [2.92, 5.69, 10.79], [-2.87, 3.05, 10.74], [-0.03, 5.47, 10.74], [-1.31, 1.52, 12.46], [1.49, 7.02, 12.51], [-2.84, 2.8, 12.8], [0.03, 5.68, 12.79], [-4.33, 4.15, 12.9], [-1.49, 4.34, 12.9], [-0.05, 2.77, 14.57], [-2.75, 5.8, 14.72], [-2.72, 2.41, 14.71], [0.09, 5.88, 14.75], [-1.11, 4.04, 16.43], [-4.13, 4.23, 15.98], [-0.15, 5.76, 17.07], [-2.85, 2.96, 16.84], [1.26, 7.23, 16.94], [-1.46, 1.37, 17.04], [-3.67, 4.3, 29.15], [-1.95, 2.58, 29.14], [-5.92, 3.74, 29.14], [1.45, 7.71, 27.98], [-2.35, 3.91, 27.23], [-5.0, 4.66, 26.78], [-1.02, 3.52, 25.27], [-2.73, 5.23, 25.27], [-3.3, 2.95, 25.27], [-5.01, 4.65, 23.78], [1.45, 7.66, 23.27], [-2.38, 3.88, 22.79], [-6.33, 4.99, 21.24], [-4.64, 3.3, 21.29], [-4.05, 5.58, 21.26], [-2.29, 3.84, 19.89], [-4.95, 4.65, 19.16], [1.29, 7.64, 19.01], [-7.07, 7.72, 29.15], [-5.35, 5.99, 29.14], [-9.32, 7.15, 29.14], [-7.63, 5.44, 27.98], [-5.75, 7.32, 27.23], [-8.4, 8.07, 26.78], [-4.43, 6.93, 25.27], [-6.14, 8.64, 25.27], [-6.71, 6.36, 25.27], [-8.42, 8.08, 23.79], [-7.64, 5.38, 23.29], [-5.79, 7.3, 22.79], [1.58, 2.72, 21.34], [-8.02, 6.69, 21.32], [-7.49, 8.96, 21.33], [-5.66, 7.15, 19.88], [-8.44, 7.98, 19.39], [-7.76, 5.53, 18.47], [-2.53, 8.85, 29.15], [-0.81, 7.13, 29.14], [-4.78, 8.29, 29.14], [-3.09, 6.57, 27.98], [-1.21, 8.45, 27.23], [-3.86, 9.21, 26.78], [0.11, 8.06, 25.27], [-7.27, 4.09, 25.27], [-2.17, 7.49, 25.27], [-3.87, 9.2, 23.78], [-3.14, 6.56, 23.28], [-1.23, 8.41, 22.79], [-5.21, 9.56, 21.29], [-3.52, 7.86, 21.23], [-8.62, 4.46, 21.27], [-1.37, 8.54, 19.89], [-3.86, 9.27, 19.15], [-2.97, 6.43, 18.5], [0.87, 5.44, 29.15], [2.6, 3.72, 29.14], [-1.38, 4.88, 29.14], [0.32, 3.16, 27.98], [2.2, 5.04, 27.23], [-0.46, 5.8, 26.78], [3.52, 4.65, 25.27], [1.81, 6.36, 25.27], [1.24, 4.08, 25.27], [-0.44, 5.77, 23.79], [0.25, 3.09, 23.29], [2.16, 5.0, 22.62], [-1.83, 6.17, 21.31], [-0.12, 4.42, 21.34], [0.44, 6.7, 21.33], [1.86, 4.7, 19.44], [-0.54, 5.73, 19.39], [-0.01, 2.86, 17.9], [-0.26, 0.89, 29.15], [-4.22, 10.54, 29.14], [3.17, 6.01, 29.14], [-6.49, 9.98, 27.98], [-10.29, 6.18, 27.23], [-1.59, 1.25, 26.78], [-8.97, 5.79, 25.27], [0.67, 1.82, 25.27], [-5.57, 10.9, 25.27], [-1.62, 1.22, 23.76], [-6.53, 9.98, 23.27], [-10.32, 6.14, 22.79], [-2.94, 1.55, 21.19], [4.39, 5.57, 21.19], [-0.68, 2.15, 21.19], [-10.34, 6.24, 19.89], [-1.67, 1.16, 19.02], [-6.55, 9.82, 19.01]], "largest_force_eV_per_A": 0.074}, "run_times": ["structure search with the learned potential PET-MAD and D3 (180 atoms): 598 s on 16 vCPUs (Intel Xeon).", "r²SCAN+rVV10 relaxation of a slab in our DFT code, 6 runs (90 to 180 atoms): 425 to 5,660 s each on 16 vCPUs (AMD EPYC, Intel Xeon).", "r²SCAN+rVV10 single point of a slab in our DFT code, 3 runs (180 atoms): 1,093 to 1,324 s each on 60 vCPUs (AMD EPYC, Intel Xeon).", "r²SCAN+rVV10 single point of a slab in our DFT code (90 atoms): 607 s on 16 vCPUs (Intel Xeon).", "r²SCAN+rVV10 relaxation of a slab in our DFT code, 3 runs (90 atoms): 56 to 178 s each on 16 vCPUs (AMD EPYC, Intel Xeon).", "r²SCAN+rVV10 single point of a slab in our DFT code, 3 runs (90 atoms): 125 to 307 s each on 16 vCPUs (Intel Xeon)."]}